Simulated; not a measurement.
{"formula": "Ni2Pd5", "space_group": "I4/mmm", "property": "surface energy and work function", "of": {"face": "(1 0 1)", "termination": "half a plane of Pd, with Pd at 0.42 Å and Ni at 0.75 Å beneath it as cut"}, "method": {"name": "r²SCAN on a slab", "program": "dft", "known_error": "In our r²SCAN tests on four faces of Fe and Ni, work functions were 0.25 to 1.0 eV too low, and Fe's mean surface energy matched measurement; other magnets' are untested."}, "notes": ["The slab was started in the crystal's magnetic order, and no other was tried at the face.", "The surface stress is rough: in our test on one face of a metal, it went from 0.8 to 1.9 N/m with the mesh and the thickness.", "The moments are sizes, for each element's outermost atoms, however deep those lie. Each is within a sphere whose radius is about 0.4 of its atom's shortest bond, so a change in that bond at the face changes the value by that alone.", "The cut leaves half of one plane on each side, and a face that ends in a whole plane can have very different values.", "The cut breaks 36.6 Pd–Pd (2.73 to 2.79 Å), 11.3 Ni–Ni (2.39 to 2.73 Å) and 11.3 Ni–Pd (2.60 Å) bonds per nm², for the two new faces together.", "The slab is bare and stoichiometric. A learned potential (PET-OMat) chose its cut and starting positions, from which r²SCAN relaxed it. A reconstruction may have been missed, and no other thickness was tried.", "The remaining notes are on the crystal's structure and ground state.", "r²SCAN can give a metal moments that are too large, or that the real one lacks, and can choose the wrong order."], "values": {"surface_energy_J_per_m2": 1.83, "work_function_eV": 4.64, "tensile_surface_stress_averaged_over_directions_N_per_m": 0.9, "outer_atoms_move_out_from_slab_middle_A": {"Pd": -0.07}, "moment_within_spheres_of_topmost_atoms_μB": {"Pd": 0.36, "Ni": 1.1}, "their_moment_within_spheres_in_the_crystal_μB": {"Pd": 0.37, "Ni": 0.91}}, "structure": {"cell": {"a": 2.728, "c": 25.859}, "sites": [["Ni", "4e", 0, 0, 0.2774], ["Pd", "2a", 0, 0, 0], ["Pd", "4e", 0, 0, 0.1554], ["Pd", "4e", 0, 0, 0.4228]], "relaxed_in": "r²SCAN", "starting_structure": "a calculated one from the Alexandria database", "slab": {"atoms": 56, "thickness_A": 10.9, "surface_cell": {"a": 2.73, "b": 26.0, "gamma": 90.0}}}, "ground_state": {"method": "r²SCAN", "program": "dft", "energy_above_hull_meV_per_atom": 27, "magnetic_order": "ferromagnetic"}, "notes_on_the_results": {"notes": ["Another cut of this face gives 1.82 J/m².", "The remaining notes are on the crystal's structure and ground state.", "Another structure of this formula, one from our own calculations in space group I4/mmm too but with its atoms arranged differently, lies 25 meV per atom below the crystal."]}, "run_times": {"this_property": ["The learned potential PET-OMat, first guess at the structure, which DFT may not use (7 atoms): 7 s on 4 vCPUs (AMD EPYC).", "The learned potential PET-OMat, screening and relaxations of candidate slabs, 3 runs (at most 96 atoms): from 24 s (1 face) to 93 s (14 faces) on 16 vCPUs, summing to 2.8 min.", "r²SCAN relaxation in a fixed cell, 5 runs (spin-polarised, cell with vacuum): from 13 s (7 atoms, 196 k-points, 3 steps) to 8.7 min (56 atoms, 28 k-points, 7 steps) on 16 vCPUs (AMD EPYC), summing to 17 min.", "r²SCAN single point, 7 runs (spin-polarised): from 59 s (7 atoms, 2,400 k-points) to 6.8 min (56 atoms, 60 k-points, cell with vacuum) on 16 vCPUs (AMD EPYC), summing to 22 min.", "r²SCAN single point, 2 runs (7 atoms, 400 k-points, spin-polarised, cell with vacuum): 29 s each on 4 vCPUs (AMD EPYC).", "Together these used 11 vCPU-hours.", "These runs were for 5 cuts of its faces together."]}}